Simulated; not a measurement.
{"formula": "Sc2Ni2Sn", "space_group": "P4/mbm", "property": "optical response and colour of a metal", "method": {"name": "r²SCAN", "program": "dft", "known_error": "In our tests on 21 metals, its reflectance near 633 nm missed the measured one by 4 percentage points in the median, but by 19 to 28 in copper, TiN and AuAl₂, and in an earlier test by 38 in VN."}, "notes": ["The spectrum is that of independent particles, without local fields or spin–orbit coupling. The free electrons' damping isn't calculated, but taken as 0.1 eV. The transitions between bands are smeared by 0.1 eV, and their lifetimes, which would smooth peaks and dips, are left out.", "A reflectance is a flat surface's at normal incidence, and the colour is that of its mirror reflection in daylight. They and ε are means over polarisations. The film is free-standing and has that mean ε, and the sunlight is AM1.5G. The sphere is far smaller than the wavelength, and a value for a range is a mean over photon energy.", "The lowest plasmon is taken as the first energy at which ε₁ rises through zero with an ε₂ under 2, or under 5 if that zero is sharp. The strongest peak of energy loss can lie far higher. Over 8 eV ε₁ often grazes zero, so the plasmon can be many eV wide, and another zero could have counted. Its energy hasn't been tested against measurement."], "caution": "The crystal's structure or ground state is in some doubt; see the notes after the results.", "structure": {"cell": {"a": 7.08, "c": 3.356}, "sites": [["Sc", "4g", 0.1693, 0.6693, 0], ["Ni", "4h", 0.3762, 0.8762, 0.5], ["Sn", "2b", 0, 0, 0.5]], "relaxed_in": "r²SCAN", "starting_structure": "a measured one from the Crystallography Open Database"}, "values": {"unscreened_plasma_energy_of_free_electrons_eV": 4.3, "least_unscreened_plasma_energy_over_polarisations_eV": 3.08, "polarisation_of_plasmon_and_onset": "along c", "lowest_plasmon_eV": 14.7, "interband_onset_eV": null, "reflectance_percent": {"450 nm": 54, "550 nm": 53, "633 nm": 57, "650 nm": 58}, "permittivity_at_633_nm": {"ε1": -1.1, "ε2": 21}, "interband_ε2": {"0.5 eV": 49, "0.75 eV": 49, "1 eV": 39, "1.25 eV": 27, "1.5 eV": 24, "2 eV": 20, "3 eV": 14, "5 eV": 7.4}, "plasmonic_quality_−ε1/ε2_at_633_nm": 0.05, "colour_CIELAB": {"L*": 78, "a*": 2, "b*": 0, "C*": 2}, "sunlight_absorbed_by_an_opaque_piece_percent": 40, "daylight_through_a_10_nm_film_percent": 24, "width_of_hyperbolic_range_eV": 0.0, "absorption_of_a_small_sphere_in_water_um2_per_um3": {"400 to 700 nm": 15, "700 to 1350 nm": 4.7}, "mean_interband_ε2_from_800_to_2500_nm": 37}, "ground_state": {"method": "r²SCAN", "program": "dft", "energy_above_hull_meV_per_atom": 12, "magnetic_order": "none"}, "notes_on_the_results": {"notes": ["The free electrons' plasma energy is 4.30 eV (3.1 across c and 6.0 along c). The plasmon is given for light polarised along c, where the crystal conducts best. That polarisation's ε₁ first rises through zero at 2.20 eV, but with an ε₂ of 12 that is too damped to count as a plasmon. The lowest zero that is sharp, or has little loss, is the plasmon at 14.70 eV.", "For light polarised along c, the ε₂ of the transitions between bands is already over 1 at 0.3 eV, the lowest energy that is looked at, so no onset is given. A clear window, in which it stays under 1 just above the plasmon, is looked for only where the plasmon lies under 5 eV.", "At 633 nm, by axis, ε is 1.3 + 26i across c and −5.9 + 11i along c.", "The absorption of a small sphere of it in water has no strong, clear peak between 0.5 and 5 eV, but rises to 70 μm² per μm³ by 5 eV. The sphere's plasmon needs ε₁ near −3.5 and a small ε₂.", "From 1.12 eV to 2.47 eV, ε₁ is negative for one polarisation and positive for another, and that is the widest of several such stretches. But to count as hyperbolic it has to be larger in size than ε₂ in both, and no such range is 0.05 eV wide. Within that stretch it comes nearest at 1.80 eV, where ε is 6.4 + 24i across c and −9.2 + 12i along c.", "The remaining notes are on the crystal's structure and ground state.", "Learned potentials relaxed some other structures of this formula and put them higher, and DFT didn't calculate them, so one may still be lower."]}, "run_times": {"this_property": ["r²SCAN single point with independent-particle optics (10 atoms, 350 k-points, 91 empty bands): 23 min on 4 vCPUs (AMD EPYC)."]}}